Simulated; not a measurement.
{"formula": "KNaNdTaO5", "space_group": "P4/nmm", "property": "point defect", "of": {"defect": "W on Ta's site"}, "method": {"name": "HSE06 supercell at one k-point, with the atoms held where r²SCAN left them after a search in PBEsol, and corrected for its size", "program": "VASP 6.6.1, with our DFT code for the band gap and the permittivities, and pydefect 0.10.1 for the correction"}, "notes": ["Charges from +1 to −1 were calculated, in a supercell of 72 atoms whose images lie 11.5 Å apart. There, at one mean-value k-point, away from Γ, VASP relaxed twelve defect structures with PBEsol, and then, with r²SCAN, the best at each charge that the defect held. A relaxation stops, often at its first step in the second functional, once it is predicted to gain under 4 meV more in the first or 8 meV in the second, and that gain is counted. One that runs out of steps may have up to 50 meV left. The size correction (after Kumagai and Oba) uses a static permittivity of 11.9 to 12.9 by axis.", "Where W has a partly filled d or f shell, its levels are less sure, since its structures and spins come from semilocal functionals, and a hybrid too can misplace such a shell.", "Only the nearest neighbours are listed, so longer bonds may be left out.", "In such a compound of Ta, HSE06's gap may be too wide as well as too narrow, and the levels' depths err with it.", "The remaining notes are on the crystal's structure and ground state.", "Nd is calculated as trivalent, with its 4f electrons held in the core, so their moment and levels are left out. Its PAW file is pslibrary's, regenerated with an added f projector that was set by agreement with VASP.", "The gap in r²SCAN is usually too narrow, but the 4f levels that are left out, above all Pr's and Tb's, can really lie inside a wide gap, and make the real one narrower still.", "The ground state's values with spin–orbit coupling are our DFT code's without it, plus the changes that VASP finds in r²SCAN, since our DFT code can't add it with our PAW files that hold 4f electrons in the core."], "caution": "Some of these results are doubtful; see the notes after them.", "structure": {"origin_choice": 2, "cell": {"a": 5.742, "c": 8.246}, "sites": [["K", "2a", 0.75, 0.25, 0], ["Na", "2c", 0.25, 0.25, 0.2409], ["Nd", "2b", 0.75, 0.25, 0.5], ["Ta", "2c", 0.25, 0.25, 0.7431], ["O", "2c", 0.25, 0.25, 0.9664], ["O", "8j", 0.0201, 0.0201, 0.6726]], "relaxed_in": "r²SCAN", "starting_structure": "a calculated one from the Materials Project"}, "values": {"host_band_gap_eV": 4.97, "stable_charges": [1, 0], "transition_levels": [{"charges": "+1/0", "above_valence_band_eV": 3.75, "below_conduction_band_eV": 1.22}]}, "ground_state": {"method": "r²SCAN", "program": "our DFT code", "energy_above_hull_meV_per_atom": 0, "magnetic_order_without_4f_moments": "none"}, "notes_on_the_results": {"notes": ["VASP then ran HSE06 on three of the defect's structures and on the perfect cell, with the atoms held. Those are the states that were stable in r²SCAN or might become so, with any other spin that lay lowest in PBEsol but that neither of the two could hold, and the hybrid hasn't tested any other charge. The valence-band top is the perfect cell's highest level, moved by r²SCAN's step from its k-point to the true top, and the gap of 5.0 eV is HSE06's by our DFT code. These values leave out spin–orbit coupling, which hardly changes the ground state's gap. The 4f electrons of Nd are held in the core, so any band edge, level or trapping that they would bring is left out.", "As the Fermi level rises through the gap, the defect's charge goes from +1 to 0. (+1/0) lies 3.75 eV above the valence-band top and 1.22 eV below the conduction-band bottom. No negative state was found to be stable in the gap (though the crossing (0/−1) lies only 0.09 eV inside the conduction band).", "Counting from the valence-band top, the study from r²SCAN's energies, in the same gap, has (+1/0) at 3.89 eV; (0/−1) at 4.87 eV.", "At a charge of +1, it has 5 O at 1.79 to 1.89 Å, where Ta had 5 O at 1.84 to 1.96 Å. At a charge of 0, with one unpaired electron and 84% of the atoms' spin on one W, it has 5 O at 1.79 to 1.96 Å, where Ta had 5 O at 1.84 to 1.96 Å.", "In r²SCAN another spin lay about as low at a charge of −1. The hybrid may not have been run with that spin, so such a charge may be more stable than it seems here."], "on_the_method": {"known_error": "Twenty donors' levels were 0.13 eV from measured ones on average, but the eight deeper than 0.1 eV were 0.3 off and the worst 1.2."}}, "run_times": {"this_property": ["Our DFT code, r²SCAN single point (18 atoms, 36 k-points): 5 s on 4 vCPUs (AMD EPYC).", "Our DFT code, HSE06 single point (18 atoms, 32 k-points): 19 s on 16 vCPUs (AMD EPYC).", "Our DFT code, r²SCAN single point with band energies (18 atoms, 64 k-points, bands at 4 k-points): 15 s on 4 vCPUs (Intel Xeon).", "Our DFT code, r²SCAN DFPT Γ-point phonons, permittivity and Born charges with their ground state (18 atoms, 36 k-points): 2.6 min on 16 vCPUs (AMD EPYC).", "pydefect, finite-size charge corrections, 14 runs: 2 to 4 s each on 4 vCPUs, summing to 36 s.", "Its runs, timed or not, include those on the perfect crystal, and the semilocal search for the defect's structures."]}}